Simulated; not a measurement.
{"series": "H as an interstitial at the grain boundaries of TiSi2 (C54)", "what_changes": "the boundary", "about": "These values are gathered from the members' own records, and the series may have further members that aren't given here. A pair of members is compared in the methods that have both. The methods disagree on it if two put it in opposite orders, each by more than any stated margin, and it's otherwise too close to tell if one is within that margin. Signs are counted likewise. A percentage is null where the mean size is within the margin. Agreement between methods doesn't show that they're right.", "quantities": [{"quantity": "segregation energy, in eV: the guest's lowest form at the boundary less its lowest in the bulk, so negative where it's bound", "methods_and_checks": ["r²SCAN relaxations, from a learned potential's search, with the other methods as single points on those structures, scaled to their own lattices. They're at 0 K, with one guest in a small periodic cell. A guest is kept to its named sort of site, in the bulk too, though it may prefer another. In our tests on 6 cases in conducting compounds, twice the area moved the lowest segregation energy by 0.03 eV on average (3% of the mean size, and at most 0.05 eV), and the change in the work of separation by 0.02 eV on average (2% of the mean size, and at most 0.03 eV). Harder searches on other potentials found a form over 0.05 eV lower, in the bulk or at the boundary, in 1 of 20 random cases, and on the faces in 1 of 20. The wider cells were of NiAl, RuAl and TiN, the searches were in those, ZrN and TaN, and neither had a silicide or an antisite. An added guest in a conducting compound has many forms. Too few measurements could be compared to pass or fail our segregation energies in conducting compounds. Against the only one, a loosely measured free energy in NiAl, r²SCAN bound the guest too strongly, by 438% of the measured size."], "members": [{"member": "(011) twin boundary", "r²SCAN": -0.45, "PBEsol": -0.47, "RPBE": -0.44}, {"member": "(101) twin boundary", "r²SCAN": 0.1, "PBEsol": 0.1, "RPBE": 0.08}, {"member": "(131) twin boundary", "r²SCAN": -0.27, "PBEsol": -0.31, "RPBE": -0.27}, {"member": "(113) twin boundary", "r²SCAN": -0.6, "PBEsol": -0.58, "RPBE": -0.57}], "agreement": {"margin": 0.05, "all methods": {"on_each_member's_sign": {"agree": 4, "disagree": 0}, "on_each_pair's_order": {"agree": 6, "disagree": 0}}, "PBEsol against r²SCAN": {"on_each_member's_sign": {"agree": 4, "disagree": 0}, "on_each_pair's_order": {"agree": 6, "disagree": 0}, "mean_difference": -0.01, "mean_absolute_difference_as_percent_of_the_mean_size": 5.6, "mean_absolute_difference_in_changes_between_members_as_percent_of_their_mean_size": 8.8}, "RPBE against r²SCAN": {"on_each_member's_sign": {"agree": 4, "disagree": 0}, "on_each_pair's_order": {"agree": 6, "disagree": 0}, "mean_difference": 0.005, "mean_absolute_difference_as_percent_of_the_mean_size": 4.2, "mean_absolute_difference_in_changes_between_members_as_percent_of_their_mean_size": 7.0}}}, {"quantity": "change in the ideal work of separation, in eV for each guest, when the boundary is parted into two free faces, with the guest in its lowest form on or just under either face", "methods_and_checks": ["r²SCAN relaxations, from a learned potential's search, with the other methods as single points on those structures, scaled to their own lattices. They're at 0 K, with one guest in a small periodic cell. A guest is kept to its named sort of site, in the bulk too, though it may prefer another. In our tests on 6 cases in conducting compounds, twice the area moved the lowest segregation energy by 0.03 eV on average (3% of the mean size, and at most 0.05 eV), and the change in the work of separation by 0.02 eV on average (2% of the mean size, and at most 0.03 eV). Harder searches on other potentials found a form over 0.05 eV lower, in the bulk or at the boundary, in 1 of 20 random cases, and on the faces in 1 of 20. The wider cells were of NiAl, RuAl and TiN, the searches were in those, ZrN and TaN, and neither had a silicide or an antisite. An added guest in a conducting compound has many forms. Too few measurements could be compared to pass or fail our changes to cohesion in conducting compounds. r²SCAN had the right sign for 0 of 2 guests that mechanical tests find to strengthen NiAl's boundaries, or for 2 of 2 with the guest left where the cut finds it. No other compound was checked."], "members": [{"member": "(011) twin boundary", "note": "Relaxed again without the guest, the host of the lowest form on the faces ends in another form, 0.18 eV below the clean parted cell in r²SCAN. The guest's energies there count from that host. If it takes that form only once the guest has gone, they're too high by as much. A form that counts on the faces moves three or more of the host's atoms by over 0.6 Å in this narrow cell, so its energy may depend on the coverage. ", "r²SCAN": -0.73, "PBEsol": -0.56, "RPBE": -0.7}, {"member": "(101) twin boundary", "note": "The host's moves on the faces count from a stored cell, which moves by up to 0.6 Å with no guest. In r²SCAN, on the faces, the cell without the guest is magnetic, which may be an artefact.", "r²SCAN": -1.07, "PBEsol": -0.96, "RPBE": -1.03}, {"member": "(131) twin boundary", "r²SCAN": -0.5, "PBEsol": -0.38, "RPBE": -0.48}, {"member": "(113) twin boundary", "note": "Relaxed again without the guest, the host of the lowest form on the faces ends in another form, 0.22 eV below the clean parted cell in r²SCAN. The guest's energies there count from that host. If it takes that form only once the guest has gone, they're too high by as much. In r²SCAN and RPBE, on the faces, the cell without the guest is magnetic, which may be an artefact. So its faces are metastable, and the value of a guest that disturbs them is unsure by up to about 0.5 eV. ", "r²SCAN": -1.03, "PBEsol": -0.94, "RPBE": -0.99}], "agreement": {"margin": 0.05, "all methods": {"on_each_member's_sign": {"agree": 4, "disagree": 0}, "on_each_pair's_order": {"agree": 5, "disagree": 0, "too_close_to_tell": 1}}, "PBEsol against r²SCAN": {"on_each_member's_sign": {"agree": 4, "disagree": 0}, "on_each_pair's_order": {"agree": 5, "disagree": 0, "too_close_to_tell": 1}, "mean_difference": 0.123, "mean_absolute_difference_as_percent_of_the_mean_size": 14.7, "mean_absolute_difference_in_changes_between_members_as_percent_of_their_mean_size": 12.4}, "RPBE against r²SCAN": {"on_each_member's_sign": {"agree": 4, "disagree": 0}, "on_each_pair's_order": {"agree": 5, "disagree": 0, "too_close_to_tell": 1}, "mean_difference": 0.0325, "mean_absolute_difference_as_percent_of_the_mean_size": 3.9, "mean_absolute_difference_in_changes_between_members_as_percent_of_their_mean_size": 3.5}}}]}